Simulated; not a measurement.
{"conductor": "NiAl (CsCl type)", "space_group": "Pm-3m (221)", "shape": "a free-standing (100) film with both faces ending in Al", "atoms_in_the_bare_cut's_repeat": "Al5Ni4", "nominal_thickness_nm_at_r²SCAN's_lattice": 1.29, "series": ["The (100) films of NiAl (CsCl type) with both faces ending in Al", "Conductors' bare films of about 1.15 nm in thickness"], "about": "The ballistic conductance counts the channels that are open along the current, with the atoms at rest. It's the most that this perfect periodic structure could pass, with ideal contacts, and isn't a resistivity: a real line conducts far less once it's longer than a mean free path, and roughness can scatter its surface's states most.", "method": "Plane-wave PAW DFT in VASP, in r²SCAN, PBEsol and RPBE, at 450 eV, with the datasets Al and Ni, about 15 Å of vacuum and no dipole correction. The structure is r²SCAN's, and in PBEsol and RPBE it's scaled evenly to that method's own bulk volume, without being relaxed again. The self-consistent run, which gives the work function, has a Gaussian smearing of 0.06 eV, and k-points that span 60 Å or more. In its fixed potential we took the bands and their slopes at 412 k-points in r²SCAN, on a mesh that is 2 times as fine near the Fermi level. Our own script then continued each level linearly across its cell of that mesh, found the chemical potential at 300 K, and averaged the number of open channels over the electrons' energies. The bulk's values are calculated likewise, along the same direction. The nominal thickness is that of a layer that holds the conductor's atoms at the bulk's mean volume for an atom. The excess energy is at 0 K, over as much of the bulk crystal as its atoms make, with the rest as Al metal. That is a lower bound, as the conductor may form a richer compound before it can stand beside that element. 1 fΩ m² is 10⁻¹⁵ Ω m², and one quantum is 77.5 µS.", "structure_found_by": "It's a flat cut through the crystal. It keeps r²SCAN's bulk lattice along its plane, in the shortest repeat. PBEsol relaxed all its atoms, both as cut and from a shaken start with no symmetry. The shaken one ended no lower, to within 5 meV, so r²SCAN then relaxed the other. Longer repeats and other packings weren't searched, so it needn't be the lowest form, and a real film might reconstruct or break up. r²SCAN's relaxation has 0.1 eV of smearing, and k-points that span 40 Å or more. With those it also tried a start with parallel moments and one with mixed signs. No moment of 0.1 μB stayed that lowers the cell by 3 meV, so the final runs start with no spin.", "tests": "Our sums gave free electrons' exact conductance within 1% in one, two and three dimensions, but they can miscount at a node or a small gap, usually upwards, unless the mesh there is very fine. Several metals' bulk conductances are within about 1% of those that a second code, our DFT code, gave by another method, and CoSi's and CuAl2's within 3%. A finer mesh moved most tested bulks' by at most about 1%. In seven films, of Cu, Ru, Mo, NiAl, MoP, CoSi and NbAs, a cutoff of 600 eV, 5 Å more vacuum, denser k-points or a finer mesh for the bands moved r²SCAN's conductance by at most 1.1%, its excess energy by 0.4% and its work function by 0.03 eV (0.7%). ", "lab_check": "The conductance hasn't been checked against measurements. The work functions missed our check, on 24 clean faces of ten elements, in films of 1.5 nm or more, against Derry, Kern and Worth's recommended values (as arXiv:1902.07811 quotes them). On average r²SCAN's were 0.28 eV (5.9%) off, PBEsol's 0.20 eV (4.2%) and RPBE's 0.41 eV (8.7%), mostly too low, where our mark was 5%. Their changes between faces were 38 to 43% off, against a mark of 35%, though about 89% had the right sign.", "results": {"r²SCAN": {"ballistic_conductance_along": {"[010]": {"in_quanta_of_2e2_over_h_per_nm_of_width": 15.4, "per_area_of_the_cross_section_per_fOhm_m2": 0.926, "the_bulk's_per_fOhm_m2": 0.988, "over_the_bulk's": 0.938, "quanta_with_the_chemical_potential_shifted_by_eV": {"-0.2": 16.8, "-0.1": 15.7, "+0.1": 16.4, "+0.2": 17.2}, "conductivity_over_the_bulk's_if_all_states_had_one_lifetime": 0.956}, "[011]": {"in_quanta_of_2e2_over_h_per_nm_of_width": 15.7, "per_area_of_the_cross_section_per_fOhm_m2": 0.946, "the_bulk's_per_fOhm_m2": 1.03, "over_the_bulk's": 0.92, "quanta_with_the_chemical_potential_shifted_by_eV": {"-0.2": 17.0, "-0.1": 15.9, "+0.1": 16.8, "+0.2": 17.7}, "conductivity_over_the_bulk's_if_all_states_had_one_lifetime": 0.956}}, "density_of_states_at_the_chemical_potential_per_eV_and_atom_of_the_conductor": 0.413, "the_bulk's_density_of_states": 0.391, "work_function_eV": 3.9, "excess_energy_eV_per_atom": 0.168, "excess_energy_per_nominal_surface_J_m2": 1.48}, "PBEsol": {"lengths_scaled_by": 1.0003, "ballistic_conductance_along": {"[010]": {"in_quanta_of_2e2_over_h_per_nm_of_width": 15.9, "per_area_of_the_cross_section_per_fOhm_m2": 0.957, "the_bulk's_per_fOhm_m2": 0.995, "over_the_bulk's": 0.962, "quanta_with_the_chemical_potential_shifted_by_eV": {"-0.2": 17.2, "-0.1": 16.0, "+0.1": 16.9, "+0.2": 17.5}, "conductivity_over_the_bulk's_if_all_states_had_one_lifetime": 0.942}, "[011]": {"in_quanta_of_2e2_over_h_per_nm_of_width": 16.1, "per_area_of_the_cross_section_per_fOhm_m2": 0.97, "the_bulk's_per_fOhm_m2": 1.03, "over_the_bulk's": 0.941, "quanta_with_the_chemical_potential_shifted_by_eV": {"-0.2": 17.4, "-0.1": 16.1, "+0.1": 17.1, "+0.2": 17.9}, "conductivity_over_the_bulk's_if_all_states_had_one_lifetime": 0.942}}, "density_of_states_at_the_chemical_potential_per_eV_and_atom_of_the_conductor": 0.481, "the_bulk's_density_of_states": 0.401, "work_function_eV": 3.96, "excess_energy_eV_per_atom": 0.171, "excess_energy_per_nominal_surface_J_m2": 1.51}, "RPBE": {"lengths_scaled_by": 1.0186, "ballistic_conductance_along": {"[010]": {"in_quanta_of_2e2_over_h_per_nm_of_width": 16.2, "per_area_of_the_cross_section_per_fOhm_m2": 0.956, "the_bulk's_per_fOhm_m2": 0.966, "over_the_bulk's": 0.99, "quanta_with_the_chemical_potential_shifted_by_eV": {"-0.2": 17.2, "-0.1": 16.0, "+0.1": 16.7, "+0.2": 17.2}, "conductivity_over_the_bulk's_if_all_states_had_one_lifetime": 0.947}, "[011]": {"in_quanta_of_2e2_over_h_per_nm_of_width": 16.3, "per_area_of_the_cross_section_per_fOhm_m2": 0.963, "the_bulk's_per_fOhm_m2": 0.997, "over_the_bulk's": 0.966, "quanta_with_the_chemical_potential_shifted_by_eV": {"-0.2": 17.5, "-0.1": 16.1, "+0.1": 16.9, "+0.2": 17.6}, "conductivity_over_the_bulk's_if_all_states_had_one_lifetime": 0.947}}, "density_of_states_at_the_chemical_potential_per_eV_and_atom_of_the_conductor": 0.532, "the_bulk's_density_of_states": 0.425, "work_function_eV": 3.84, "excess_energy_eV_per_atom": 0.151, "excess_energy_per_nominal_surface_J_m2": 1.28}}, "agreement_on_the_conductance_per_area": {"[010]": {"range_across_methods_as_percent_of_their_mean": 3, "it_is": "within 3% of the bulk's in at least one method"}, "[011]": {"range_across_methods_as_percent_of_their_mean": 3, "it_is": "below the bulk's in every method"}}, "inside_the_film": {"about": "In r²SCAN. The shares of the conductance along [010] weigh each state by its projections on the atoms' spheres, which favour d orbitals.", "layers": 9, "spacings_of_the_top_layers_in_the_bulk_and_here_A": [[1.431, 1.326], [1.431, 1.489], [1.431, 1.45]], "percent_of_the_conductance_by_layer_from_the_top": [["Al", 3.7], ["Ni", 22.8], ["Al", 2.0], ["Ni", 20.5], ["Al", 1.9], ["Ni", 20.5], ["Al", 2.0], ["Ni", 22.8], ["Al", 3.7]]}, "structure_in_r²SCAN": {"repeat_A": [[2.8616, 0.0, 0.0], [0.0, 2.8616, 0.0]], "currents'_directions": {"[010]": [1.0, 0.0, 0.0], "[011]": [0.707, 0.707, 0.0]}, "atoms_A": [["Al", 1.431, 1.431, 7.523], ["Ni", 2.862, 2.862, 8.849], ["Al", 1.431, 1.431, 10.338], ["Ni", 2.862, 2.862, 11.788], ["Al", 1.431, 1.431, 13.2], ["Ni", 2.862, 2.862, 14.612], ["Al", 1.431, 1.431, 16.062], ["Ni", 2.862, 2.862, 17.551], ["Al", 1.431, 1.431, 18.877]]}, "run_times": ["r²SCAN relaxation of a bulk crystal, in VASP, 4 runs (1 to 2 atoms): 11 to 28 s each on 16 vCPUs (AMD EPYC).", "r²SCAN bands of a bulk crystal, in VASP (2 atoms): 209 s on 16 vCPUs (AMD EPYC).", "PBEsol relaxation of a bulk crystal, in VASP, 4 runs (1 to 2 atoms): 6 to 8 s each on 16 vCPUs (AMD EPYC).", "PBEsol bands of a bulk crystal, in VASP (2 atoms): 84 s on 16 vCPUs (AMD EPYC).", "RPBE relaxation of a bulk crystal, in VASP, 4 runs (1 to 2 atoms): 6 to 10 s each on 16 vCPUs (AMD EPYC).", "RPBE bands of a bulk crystal, in VASP (2 atoms): 85 s on 16 vCPUs (AMD EPYC).", "PBEsol relaxation of a film, in VASP, 2 runs (9 atoms): 59 to 178 s each on 16 vCPUs (AMD EPYC).", "r²SCAN relaxation of a film, in VASP (9 atoms): 147 s on 16 vCPUs (AMD EPYC).", "r²SCAN single point of a film, in VASP, 2 runs (9 atoms): 232 to 347 s each on 16 vCPUs (AMD EPYC).", "r²SCAN bands of a film, in VASP (9 atoms): 908 s on 16 vCPUs (AMD EPYC).", "r²SCAN single point of a bulk crystal, in VASP, 2 runs (1 to 2 atoms): 20 to 59 s each on 16 vCPUs (AMD EPYC).", "PBEsol bands of a film, in VASP (9 atoms): 535 s on 16 vCPUs (AMD EPYC).", "PBEsol single point of a bulk crystal, in VASP, 2 runs (1 to 2 atoms): 5 to 14 s each on 16 vCPUs (AMD EPYC).", "RPBE bands of a film, in VASP (9 atoms): 398 s on 16 vCPUs (AMD EPYC).", "RPBE single point of a bulk crystal, in VASP, 2 runs (1 to 2 atoms): 26 to 37 s each on 16 vCPUs (AMD EPYC)."]}